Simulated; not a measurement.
{"formula": "Hf5VSi4", "space_group": "P4/m", "property": "relaxed structure and formation energy", "method": {"name": "r²SCAN", "program": "dft", "known_error": "On magnetic metals in our tests, it missed measured formation enthalpies by 0.08 eV per atom and volumes by 2% on average. Its competing phases and elements may have used any of our builds. Put on one zero, their energies agreed within 0.13 meV per atom in nine of ten, but about one magnetic run in fifty ended in another state."}, "notes": ["A learned potential took the relaxation's first steps, and DFT finished it. No distortion of lower symmetry was looked for, except any that an order of spins or orbitals brings, so the crystal may be unstable against one.", "The values with spin–orbit coupling rest on a further run, with no atom moved and the spins started along c. All the others leave it out.", "The hull is built from a list of measured and predicted phases of these elements, in the same method. Most of those were relaxed by a learned potential and then loosely by DFT, which in a few left the potential's cell as it was.", "In our tests the cohesive energies of 22 transition metals missed by 0.4 eV per atom on average, and a compound carries its elements' errors in proportion.", "The states at the Fermi level are averaged over about 0.1 eV.", "A label such as Hf1 counts that element's sites, in the structure's order.", "The formation energy is relative to hcp Hf, bcc V and diamond Si.", "Our list of phases has no other structure of this formula, so none was compared.", "r²SCAN can give a metal moments that are too large, or that the real one lacks, and can choose the wrong order."], "structure": {"cell": {"a": 6.828, "c": 3.704}, "sites": [["Hf", "1a", 0, 0, 0], ["Hf", "4k", 0.1783, 0.3305, 0.5], ["V", "1c", 0.5, 0.5, 0], ["Si", "4j", 0.1282, 0.6232, 0]], "relaxed_in": "r²SCAN", "before_relaxation": {"source": "a calculated one, made by putting other elements into a structure from the Materials Project or the Crystallography Open Database and relaxing it with the learned potential PET-OMat", "space_group": "P4/m", "cell": {"a": 6.819, "c": 3.738}, "sites": [["Hf", "1a", 0, 0, 0], ["Hf", "4k", 0.1804, 0.3295, 0.5], ["V", "1c", 0.5, 0.5, 0], ["Si", "4j", 0.1303, 0.6215, 0]]}}, "values": {"formation_energy_eV_per_atom": -0.799, "energy_above_hull_meV_per_atom": 30, "cohesive_energy_eV_per_atom": 6.31, "band_gap_eV": 0.0, "states_at_fermi_level_per_eV_per_atom": 0.39, "unenhanced_sommerfeld_coefficient_mJ_per_K2_per_mol_of_atoms": 0.91, "density_g_per_cm3": 10.15, "volume_Å3_per_atom": 17.27, "magnetic_order": "antiferromagnetic", "kind_of_order_is_decided_in_this_method": true, "net_moment_μB_per_formula_unit": 0.0, "formation_energy_with_spin_orbit_eV_per_atom": -0.801, "band_gap_with_spin_orbit_eV": 0.0, "states_at_fermi_level_with_spin_orbit_per_eV_per_atom": 0.39, "dimensions_of_bonding": 3, "is_polar": false, "nearest_neighbours_Å": {"Si–Si": 2.43, "V–Si": 2.67, "Hf–Si": 2.68}, "neighbours": {"Hf1": "4 Si at 2.72 Å and 10 Hf (8 at 3.16 and 2 at 3.70 Å)", "Hf2": "6 Si (2 at 2.68, 2 at 2.75 and 2 at 2.81 Å), 2 V at 3.10 Å and 9 Hf at 3.16 to 3.70 Å", "V": "4 Si at 2.67 Å and 8 Hf at 3.10 Å [distorted cuboctahedron]", "Si": "1 Si at 2.43 Å, 1 V at 2.67 Å and 7 Hf at 2.68 to 2.81 Å"}, "shortest_distances_of_other_pairs_Å": {"V–V": 3.7}, "lowest_mixture_of_other_formulas": [{"formula": "Hf3Si2", "space_group": "P4/mbm", "share_of_atoms": 0.7, "formation_energy_eV_per_atom": -0.843, "structure_is_from": "the Materials Project"}, {"formula": "Hf2V3Si4", "space_group": "P2_1/c", "share_of_atoms": 0.18, "formation_energy_eV_per_atom": -0.801, "structure_is_from": "Alexandria"}, {"formula": "HfVSi", "space_group": "P4/nmm", "share_of_atoms": 0.12, "formation_energy_eV_per_atom": -0.784, "structure_is_from": "the Materials Project"}], "energy_above_that_mixture_meV_per_atom": 30}, "run_times": {"relaxation_and_ground_state": ["r²SCAN single point, 7 runs: from 11 s (10 atoms, 48 k-points, spin-polarised) to 82 s (20 atoms, 90 k-points, spin-polarised, light settings) on 4 vCPUs, summing to 3.0 min.", "r²SCAN single point, 8 runs (spin-polarised): from 14 s (20 atoms, 96 k-points, light settings) to 57 s (40 atoms, 4×4×4 k-mesh, light settings) on 16 vCPUs, summing to 3.4 min.", "r²SCAN single point (40 atoms, 64 k-points, spin-polarised, light settings): 4 s on one H100 GPU.", "r²SCAN relaxation, 2 runs (10 atoms, 216 k-points, spin-polarised, 5 steps): 21 to 23 s each on 16 vCPUs (AMD EPYC).", "r²SCAN relaxation (20 atoms, 108 k-points, spin-polarised, 5 steps): 78 s on 4 vCPUs (Intel Xeon 6975P-C).", "r²SCAN single point with band energies (20 atoms, 256 k-points, bands at 107 k-points, spin-polarised): 2.5 min on 4 vCPUs (Intel Xeon 6975P-C).", "r²SCAN single point with density of states (20 atoms, 4×4×4 k-mesh, 8×8×8 k-mesh for the density of states, spin-polarised): 5 s on one H100 GPU.", "r²SCAN+SOC single point with density of states (20 atoms, 4×4×4 k-mesh, 8×8×8 k-mesh for the density of states): 32 s on one H100 GPU.", "Together these used 93 vCPU-minutes and 41 s of an H100."]}}